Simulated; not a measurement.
{"formula": "MnIn2SbO8", "space_group": "Cmmm", "property": "optical response and colour of a metal", "method": {"name": "r²SCAN+U (U = 1.7 eV on Mn)", "program": "dft", "known_error": "In our tests on 21 metals, its reflectance near 633 nm missed the measured one by 4 percentage points in the median, but by 19 to 28 in copper, TiN and AuAl₂, and in an earlier test by 38 in VN."}, "notes": ["The spectrum is that of independent particles, without local fields or spin–orbit coupling. The free electrons' damping isn't calculated, but taken as 0.1 eV. The transitions between bands are smeared by 0.1 eV, and their lifetimes, which would smooth peaks and dips, are left out.", "A reflectance is a flat surface's at normal incidence, and the colour is that of its mirror reflection in daylight. They and ε are means over polarisations. The film is free-standing and has that mean ε, and the sunlight is AM1.5G. The sphere is far smaller than the wavelength, and a value for a range is a mean over photon energy.", "These are the figures of the magnetic order that is given, and can change much with that order. The plasma energy and colour can be far off if the moments are false.", "The remaining notes are on the crystal's structure and ground state.", "r²SCAN+U can choose the wrong magnetic order, or give one to a crystal that really has none."], "caution": "Some of these results are doubtful; see the notes after them.", "structure": {"cell": {"a": 6.641, "b": 6.814, "c": 6.255}, "sites": [["Mn", "2a", 0, 0, 0], ["In", "4l", 0, 0.5, 0.2475], ["Sb", "2d", 0, 0, 0.5], ["O", "4g", 0.2786, 0, 0], ["O", "4h", 0.2922, 0, 0.5], ["O", "8n", 0, 0.1806, 0.2412]], "relaxed_in": "r²SCAN+U (U = 1.7 eV on Mn)", "starting_structure": "a calculated one from the Alexandria database"}, "values": {"unscreened_plasma_energy_of_free_electrons_eV": null, "polarisation_of_plasmon_and_onset": "none, as they are those of the mean ε", "lowest_plasmon_eV": null, "interband_onset_eV": null, "reflectance_percent": {"450 nm": 18, "550 nm": 18, "633 nm": 16, "650 nm": 15}, "permittivity_at_633_nm": {"ε1": 5.4, "ε2": 0.93}, "interband_ε2": {"0.5 eV": 11, "0.75 eV": 3.3, "1 eV": 1.7, "1.25 eV": 1.4, "1.5 eV": 0.77, "2 eV": 0.98, "3 eV": 2.2, "5 eV": 4.1}, "colour_CIELAB": {"L*": 49, "a*": -3, "b*": -1, "C*": 3}, "sunlight_absorbed_by_an_opaque_piece_percent": 83, "daylight_through_a_10_nm_film_percent": 80, "width_of_hyperbolic_range_eV": 0.0, "absorption_of_a_small_sphere_in_water_um2_per_um3": {"400 to 700 nm": 5.6, "700 to 1350 nm": 3.7}, "mean_interband_ε2_from_800_to_2500_nm": 2.8}, "ground_state": {"method": "r²SCAN+U", "program": "dft", "energy_above_hull_meV_per_atom": 147, "magnetic_order": "ferromagnetic", "kind_of_order_is_decided_in_this_method": false}, "notes_on_the_results": {"notes": ["In this method it is a semimetal, whose few free carriers depend on how the Fermi level is smeared. Their plasma energy comes out about 0.4 eV (0.5 along a, 0.4 along b and 0.4 along c), which is too rough to count as a value, and the plasmon gets none either.", "Up to 8 eV, the mean ε₂ of the transitions between bands has a local peak of 4.9 at 4.5 eV. It is already over 1 at 0.3 eV, the lowest energy that is looked at, so no onset is given. But it falls under 1 higher up. Counting only energies below 5 eV, it stays there longest from 1.33 eV, and that stretch ends at 2.01 eV.", "At 633 nm, depending on the polarisation, it reflects 12% along a, 14% along b and 21% along c, a contrast of 9 points.", "Between 0.5 and 5 eV, a small sphere of it in water absorbs with its most prominent peak at 0.66 eV, where its cross-section for each volume is 12 μm² per μm³ and ε is −2.7 + 4.0i for the polarisation that absorbs most. By 5 eV that cross-section has risen further, to 39. The sphere's plasmon needs ε₁ near −3.5 and a small ε₂.", "From 0.3 eV, the lowest energy that is looked at, to 0.74 eV, ε₁ is negative for one polarisation and positive for another. But to count as hyperbolic it has to be larger in size than ε₂ in both, and no such range is 0.05 eV wide. Within that stretch it comes nearest at 0.43 eV, where ε is −20 + 22i along a, 3.1 + 15i along b and 9.9 + 11i along c.", "The remaining notes are on the crystal's structure and ground state.", "The magnetic order is undecided, since the lowest states are too close to rank with confidence.", "The crystal comes out as a metal with its U, which suits insulators: a U favours moments, and an order of charges or orbitals that would open a gap can be missed."]}, "run_times": {"this_property": ["r²SCAN+U single point with independent-particle optics (12 atoms, 648 k-points, 324-point k-mesh for the optics, 106 bands, k·p interpolation between the k-points, spin-polarised): 42 s on 16 vCPUs (AMD EPYC)."]}}